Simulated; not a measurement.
{"formula": "Ba2SrSeO6", "space_group": "Fm-3m", "property": "point defect", "of": {"defect": "interstitial Sr"}, "method": {"name": "r²SCAN supercell at one k-point, searched from several starting structures in PBEsol, relaxed in VASP, given its energies by single points in our DFT code, corrected for its size, and set against HSE06's band edges", "program": "VASP 6.6.1 for the supercells' structures, with our DFT code for their energies, our DFT code for the band edges and the permittivity, and pydefect 0.10.1 for the correction", "known_error": "This sort of defect wasn't checked systematically, but donors' levels deeper than 0.1 eV were 0.4 eV from measured ones on average, and anion vacancies' 0.6 eV; formation energies were 0.5 eV off for Schottky and Frenkel pairs, nearly all in halides, and a like calculation of neutral oxygen vacancies was 0.8 eV off. All those tests but the oxygen vacancies' had VASP's energies for the supercells, and not our DFT code's. The cells weren't relaxed again in our DFT code, which would usually change the energies only slightly. A capture's relaxation and emission peak are more sensitive to that."}, "notes": ["Charges from +2 to 0 were calculated, in a supercell of 60 atoms whose images lie 10.3 Å apart. There, at one mean-value k-point, away from Γ, VASP relaxed seven defect structures with PBEsol, and then, with r²SCAN, the best at each charge that the defect held. A relaxation stops, often at its first step in the second functional, once it is predicted to gain under 4 meV more in the first or 8 meV in the second, and that gain is counted. One that runs out of steps may have up to 50 meV left. The size correction (after Kumagai and Oba) uses a static permittivity of 16.8.", "O₂ is taken as no richer than at 1000 K and 1 bar, and all else is at 0 K.", "Only its likeliest places were calculated, so a lower one may have been missed. Only the nearest neighbours are listed, so longer bonds may be left out. HSE06 often makes so wide a gap too narrow, by a few tenths of an eV or, in the widest, by over 2 eV, so levels may lie further from one edge or both than is given, and one just inside the true gap may be missed. The edges' error also passes into the formation energies of charged states, and of those with a shallow or localised carrier.", "The remaining notes are on the crystal's structure and ground state.", "The gap in r²SCAN is typically 20 to 30% too narrow, by our tests."], "caution": "Some of these results are doubtful; see the notes after them.", "values": {"host_band_gap_eV": 4.57, "stable_charges": [2, 0], "further_charges_may_be_stable": true, "transition_levels": [{"charges": "+2/0", "above_valence_band_eV": 2.58, "below_conduction_band_eV": 1.98}], "formation_energy_with_fermi_level_at_valence_band_top_eV": {"+2": 2.33, "+1": 5.29, "0": 7.49}, "formation_energy_with_fermi_level_in_mid_gap_eV": 6.89, "growth_for_these_energies": {"favours_the_defect": "most", "chemical_potentials_from_elements_at_0_K_eV": {"Sr": -4.57}, "in_equilibrium_with": ["solid BaO from the Materials Project", "solid SrO from the Materials Project", "solid BaSeO₃ from the Materials Project"]}, "opposite_growth": {"chemical_potentials_from_elements_at_0_K_eV": {"Sr": -5.13}, "in_equilibrium_with": ["O₂ gas at 1000 K and 1 bar", "solid BaO from the Materials Project", "solid BaSeO₃ from the Materials Project"], "adds_to_formation_energy_eV": 0.56}, "capture_of_a_carrier": {"charge_before": 1, "captures": "electron", "zero_phonon_line_eV": 2.36, "relaxation_energy_eV": null, "mean_phonon_energy_meV": null, "huang_rhys_factor": null, "classical_barrier_to_nonradiative_capture_eV": null, "emission_peak_if_radiative_eV": null, "emission_width_at_300_K_eV": null}}, "structure": {"cell": {"a": 8.379}, "sites": [["Ba", "8c", 0.25, 0.25, 0.25], ["Sr", "4a", 0, 0, 0], ["Se", "4b", 0.5, 0.5, 0.5], ["O", "24e", 0.2838, 0, 0]], "relaxed_in": "r²SCAN", "starting_structure": "a calculated one from the Materials Project"}, "ground_state": {"method": "r²SCAN", "program": "our DFT code", "energy_above_hull_meV_per_atom": 0, "magnetic_order": "none"}, "notes_on_the_results": {"notes": ["Aligned by the mean electrostatic potential, HSE06's valence-band top lies 0.82 eV below r²SCAN's, and its conduction-band bottom 0.38 eV above r²SCAN's, whose gap is 3.37 eV with the supercell's settings. Unless it is said below, a deep level stays put while those edges move, so its depth changes by that edge's shift.", "The formation energies and levels are from single points in our DFT code with r²SCAN, at the same k-point, on the structures that VASP relaxed: the perfect cell's and the defect's at charges of +2, +1 and 0. The elements' energies are our DFT code's too, as the chemical potentials are. The structures, the spins, the orbitals that decide which states count and the relaxation that follows a capture are VASP's. So are r²SCAN's own gap and band edges above, and the energy by which the perfect crystal traps a carrier, which therefore compares only roughly with the energies here.", "The level (+2/0) takes more than one electron at once (negative U), and there the charge +1 lies 0.38 eV higher.", "At a charge of +2, it has 5 O at 2.33 to 2.71 Å and 1 Ba at 2.70 Å, and one Ba atom has moved 1.2 Å away from it. At a charge of 0, it has 5 O at 2.23 to 2.63 Å and 1 Se at 2.72 Å, and one Ba atom has moved 0.9 Å away from it.", "From its element at 0 K, whatever else that would form, it costs 4.57 eV less.", "At a charge of +1 the defect can capture an electron from the conduction-band bottom, which frees 2.36 eV. The energy that the atoms then give to phonons is too sensitive to the small forces that were left on the initial structure, so it isn't given, and nor is what follows from it. Any error in HSE06's gap passes into these energies. This capture is at the level (+1/0), 2.20 eV above the valence-band top and 2.36 eV below the conduction-band bottom. That isn't among the levels above, since the state at a charge of +1 misses being stable by 0.38 eV where it comes nearest. In that state, with one unpaired electron and 75% of the atoms' spin on one Se and three O, it has 5 O at 2.24 to 2.48 Å, and one Ba atom has moved 1.1 Å away from it. The electron is taken from its band's edge, though by this method it first traps itself in this crystal, by 0.89 eV, which would lower the zero-phonon line by as much.", "At a charge of 0 at least one starting structure didn't settle, or rearranged the whole cell, and is left out. No run was made at a negative charge, since the search stops where PBEsol shows no level of the defect's own for more electrons, so such a state isn't ruled out."]}, "run_times": {"this_property": ["Our DFT code, r²SCAN single point, 5 runs: from 4 s (10 atoms, 4×4×4 k-mesh) to 64 s (61 atoms, 1 k-point, spin-polarised, charged cell) on 4 vCPUs, summing to 2.5 min.", "Our DFT code, HSE06 single point with band energies (10 atoms, 4×4×4 k-mesh, bands at 1 k-point): 20 s on 16 vCPUs (Intel Xeon).", "Our DFT code, r²SCAN single point with band energies (10 atoms, 5×5×5 k-mesh, bands at 4 k-points): 9 s on 4 vCPUs (Intel Xeon).", "Our DFT code, r²SCAN DFPT Γ-point phonons, permittivity and Born charges with their ground state (10 atoms, 4×4×4 k-mesh, further k-points of its own for the field's response): 54 s on 4 vCPUs (Intel Xeon Platinum 8488C).", "pydefect, finite-size charge corrections, 10 runs: 1 to 3 s each on 4 vCPUs (AMD EPYC), summing to 19 s.", "Its runs, timed or not, include those on the perfect crystal, and any on an element, but not those behind its hull of competing phases."]}}